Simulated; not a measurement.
{"formula": "Sr2CoMoO6", "space_group": "C2/m", "property": "relaxed structure and formation energy", "method": {"name": "r²SCAN+U (U = 2.3 eV on Co and 2.7 eV on Mo)", "program": "dft", "known_error": "On oxides and halides with a U in our tests, it missed measured formation enthalpies by 0.03 eV per atom and volumes by 1% on average. Its competing phases and elements may have used any of our builds. Put on one zero, their energies agreed within 0.13 meV per atom in nine of ten, but about one magnetic run in fifty ended in another state."}, "notes": ["DFT took every step of the relaxation. No distortion of lower symmetry was looked for, except any that an order of spins or orbitals brings, so the crystal may be unstable against one.", "The hull is built from a list of measured and predicted phases of these elements, in the same method. Most of those were relaxed by a learned potential and then loosely by DFT, which in a few left the potential's cell as it was.", "The energies of the metals with a U, and of O₂, F₂ and Cl₂, each have a shift that is fitted to measured formation enthalpies.", "A label such as O1 counts that element's sites, in the structure's order.", "The formation energy is relative to fcc Sr (ferromagnetic in r²SCAN, unlike the real metal; the moments lower that metal by about 8 meV per Sr atom), Co's fitted energy, Mo's fitted energy and O₂'s fitted energy.", "Its gap is called direct or indirect in the zone of the magnetic cell, which is twice as large as the crystal's primitive cell and folds its bands.", "In our tests on oxides, the gap in r²SCAN with a U missed measured ones by 0.5 eV on average, and was about as often too wide as too narrow.", "r²SCAN+U can choose the wrong magnetic order, or give one to a crystal that really has none.", "With a U, an order of the d orbitals can distort a crystal far more than it really does."], "caution": "Some of these results are doubtful; see the notes after them.", "values": {"formation_energy_eV_per_atom": -2.5, "energy_above_hull_meV_per_atom": 0, "band_gap_eV": 1.89, "gap_is_direct": false, "least_direct_gap_eV": 1.94, "density_g_per_cm3": 5.71, "volume_Å3_per_atom": 12.39, "magnetic_order": "antiferromagnetic", "kind_of_order_is_decided_in_this_method": true, "net_moment_μB_per_formula_unit": 0.0, "dimensions_of_bonding": 3, "is_polar": false, "nearest_neighbours_Å": {"Mo–O": 1.91, "Co–O": 2.08, "Sr–O": 2.53}, "neighbours": {"Sr": "12 O at 2.53 to 3.10 Å [SrO₁₂ cuboctahedron]", "Co": "6 O at 2.08 Å [CoO₆ octahedron]", "Mo": "6 O (4 at 1.91 and 2 at 1.92 Å) [MoO₆ octahedron]", "O1": "1 Mo at 1.92 Å, 1 Co at 2.08 Å (Mo–O–Co 162°) and 4 Sr (1 at 2.53, 2 at 2.81 and 1 at 3.10 Å)", "O2": "1 Mo at 1.91 Å, 1 Co at 2.08 Å (Mo–O–Co 167°) and 4 Sr (2 at 2.63 and 2 at 2.97 Å)"}, "shortest_distances_of_other_pairs_Å": {"Sr–Co": 3.41, "Sr–Mo": 3.41, "Sr–Sr": 3.92, "Co–Mo": 3.94}, "lowest_mixture_of_other_formulas": [{"formula": "Sr3MoO6", "space_group": "P1", "share_of_atoms": 0.5, "formation_energy_eV_per_atom": -2.848, "structure_is_by_analogy": true}, {"formula": "SrMoO4", "space_group": "I4_1/a", "share_of_atoms": 0.3, "formation_energy_eV_per_atom": -2.678, "structure_is_from": "the Materials Project"}, {"formula": "CoO", "space_group": "P6_3mc", "share_of_atoms": 0.2, "formation_energy_eV_per_atom": -1.233, "structure_is_from": "the Materials Project"}], "energy_above_that_mixture_meV_per_atom": -26}, "measured": ["Measured on Sr2CoMoO6 (I4/m): formation enthalpy -2423 kJ/mol (powder, 298.15 K, drop solution calorimetry).", "Measured on Sr2CoMoO6 (I4/m): formation enthalpy -2423 kJ/mol, or -2.511 eV/atom (powder, 298.15 K, drop solution calorimetry)."], "structure": {"cell": {"a": 9.689, "b": 5.58, "c": 5.632, "beta": 125.52}, "sites": [["Sr", "4i", 0.2512, 0, 0.7553], ["Co", "2a", 0, 0, 0], ["Mo", "2d", 0, 0.5, 0.5], ["O", "4i", 0.2603, 0, 0.3149], ["O", "8j", 0.0289, 0.2593, 0.7677]], "relaxed_in": "r²SCAN+U (U = 2.3 eV on Co and 2.7 eV on Mo)", "before_relaxation": {"source": "a calculated one from the Materials Project", "space_group": "I4/mmm", "cell": {"a": 5.48, "c": 8.33}, "sites": [["Sr", "4d", 0, 0.5, 0.25], ["Co", "2a", 0, 0, 0], ["Mo", "2b", 0, 0, 0.5], ["O", "4e", 0, 0, 0.2657], ["O", "8h", 0.2502, 0.2502, 0]]}}, "notes_on_the_results": {"notes": ["The crystal's relaxation began in space group I4/mmm with 10 atoms in the primitive cell, and didn't keep that symmetry.", "Through its 12 O, Sr shares faces with 6 Sr, 4 Co and 4 Mo, and corners with 12 Sr. Through its 6 O, Co shares faces with 8 Sr, and corners with 6 Mo. Through its 6 O, Mo shares faces with 8 Sr, and corners with 6 Co.", "The CoO in the mixture lies 4 meV per atom below its usual form, which is in space group Fm-3m (COD 1533087).", "Another structure of this formula, one from the Materials Project in space group I4/m, is level with the crystal, and has nearly the same volume.", "Occupations of the d shells' natural orbitals, out of 1 for each spin, with U = 2.3 eV on Co and 2.7 eV on Mo: Co, majority 1.00, 0.99 × 4 and minority 0.98, 0.97, 0.13, 0.12, 0.05; Mo, 0.42 × 2, 0.39, 0.38 × 2 in both spins.", "The electrons with a U may settle in several states, and this is the lowest that a search found in this cell. The orbitals with a U have less symmetry than the starting structure, and the atoms were free to follow."]}, "run_times": {"relaxation_and_ground_state": ["The learned potential PET-OMat, first guess at the structure, which DFT may not use (10 atoms): 10 s on 4 vCPUs (Intel Xeon).", "r²SCAN+U single point (10 atoms, 75 k-points, spin-polarised): 9 s on 4 vCPUs (AMD EPYC).", "r²SCAN+U search for the lowest filling of the orbitals, 6 runs (spin-polarised, light settings): from 11 s (20 atoms, 12 k-points) to 62 s (10 atoms, 3×3×3 k-mesh) on 4 vCPUs (AMD EPYC), summing to 3.7 min.", "r²SCAN+U single point, 31 runs: from 4 s (10 atoms, 48 k-points, light settings) to 20 s (20 atoms, 24 k-points, spin-polarised, light settings) on 4 vCPUs (AMD EPYC), summing to 5.9 min.", "r²SCAN+U single point, 6 runs (spin-polarised): from 11 s (10 atoms, 300 k-points) to 30 s (20 atoms, 192 k-points) on 16 vCPUs (AMD EPYC), summing to 1.7 min.", "r²SCAN+U relaxation, 3 runs (10 atoms, spin-polarised): from 15 s (48 k-points, 6 steps) to 35 s (75 k-points, 12 steps) on 4 vCPUs (AMD EPYC), summing to 68 s.", "r²SCAN+U relaxation, 3 runs (10 atoms, 4×4×4 k-mesh, spin-polarised): from 10 s (5 steps) to 28 s (11 steps) on 16 vCPUs, summing to 49 s.", "r²SCAN+U single point with band energies, 2 runs (20 atoms, 192 k-points, spin-polarised): 38 s (bands at 21 k-points) and 48 s (bands at 154 k-points) on 16 vCPUs.", "Together these used 1.8 vCPU-hours."]}}